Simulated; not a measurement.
{"formula": "AcPtI", "space_group": "P-3m1", "property": "spin–orbit splittings at the band edges", "method": {"name": "r²SCAN with spin–orbit coupling", "program": "dft", "known_error": "In our tests on 11 semiconductors with no atom heavier than tellurium, r²SCAN's split-off energies were typically 5% under the measured ones (in Carrier and Wei, arXiv:cond-mat/0403409), while its gaps are usually too narrow, and its spin splittings have had only one test against measurement (Sakano et al., arXiv:1205.3005)."}, "notes": ["The bands, and so the gap, were made self-consistent with spin–orbit coupling, with no atom moved.", "The crystal has an inversion, which with time reversal keeps every level twofold, so no band's spins are split.", "Coordinates of k are in the reciprocal axes of the conventional cell."], "caution": "The crystal's structure or ground state is in some doubt; see the notes after the results.", "structure": {"cell": {"a": 4.527, "c": 11.768}, "sites": [["Pt", "2d", "1/3", "2/3", 0.0304], ["Ac", "2c", 0, 0, 0.1689], ["I", "2d", "1/3", "2/3", 0.6417]], "relaxed_in": "r²SCAN+rVV10", "starting_structure": "a calculated one from the Alexandria database"}, "values": {"r²SCAN_gap_without_the_coupling_eV": 0.96, "r²SCAN_gap_with_the_coupling_eV": 0.91, "valence_top_at": "near k = (0, 0.3, 0.44)", "conduction_bottom_at": "K", "valence_spin_splitting_meV": 0, "valence_spin_splitting_coefficient_α_eV_Å": 0, "conduction_spin_splitting_meV": 0, "conduction_spin_splitting_coefficient_α_eV_Å": 0}, "ground_state": {"method": "r²SCAN+rVV10", "program": "dft", "energy_above_hull_meV_per_atom": 11, "magnetic_order": "none"}, "notes_on_the_results": {"notes": ["Without the coupling, neither edge is a threefold level that lies clear of the other bands, so no split-off energy is given.", "The remaining notes are on the crystal's structure and ground state.", "The crystal's relaxation began in space group C2/m with 6 atoms in the primitive cell, and ended within 0.03 Å of the higher symmetry of space group P-3m1.", "In our tests on compounds of Rh, Ir, Pd, Pt or Au with oxygen or a halogen, so narrow a gap in r²SCAN+rVV10 was typically 45 to 65% narrower than HSE06's, which may itself be too wide."]}, "run_times": {"this_property": ["r²SCAN single point, 2 runs (6 atoms): 8 s (42 k-points) and 16 s (192 k-points) on 4 vCPUs (AMD EPYC).", "r²SCAN single point with band energies, 3 runs (6 atoms, 42 k-points): from 12 s (bands at 26 k-points) to 19 s (bands at 106 k-points) on 4 vCPUs (AMD EPYC), summing to 48 s.", "r²SCAN+SOC single point with band energies (6 atoms, 42 k-points, with a search for the band edges over many further k-points): 4.8 min on 16 vCPUs (AMD EPYC).", "Together these used 82 vCPU-minutes."]}}